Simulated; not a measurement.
{"formula": "SrOsCl6", "space_group": "R-3m", "property": "magnetic ground state among collinear orders", "method": {"name": "r²SCAN+rVV10", "program": "dft", "known_error": "On insulators without a U in our tests, it told rightly whether a magnet has a net moment or is an antiferromagnet in 124 of 135, missed measured ordered moments by 0.4 μB on average, and gave an order to 9 of 22 that really have none. Its competing phases and elements may have used any of our builds. Put on one zero, their energies agreed within 0.13 meV per atom in nine of ten, but about one magnetic run in fifty ended in another state."}, "notes": ["The moments are spins alone, and a site's is that within a sphere whose radius is about 0.4 of its atom's shortest bond. That holds only a third to three quarters of a 4d or 5d ion's spin.", "The values with spin–orbit coupling rest on a further run, with no atom moved and the spins started along c. All the others leave it out.", "Without a U, the gap in r²SCAN+rVV10 of a compound with moments on an open d shell can be several times too narrow.", "With spin–orbit coupling a gap in r²SCAN+rVV10 is usually too narrow, so it needn't be nearer the real one than the gap without.", "The magnetic orders were compared without spin–orbit coupling, which is strong on Os, and can change which is lowest."], "caution": "Some of these results are doubtful; see the notes after them.", "values": {"magnetic_order": "antiferromagnetic", "kind_of_order_is_decided_in_this_method": true, "net_moment_μB_per_formula_unit": 0.0, "site_moments_μB": {"Os": [1.15, -1.15], "Cl": [0.05, -0.05]}, "with_spin_orbit": {"sizes_of_spin_moments_μB": {"Os": 1.01}}, "without_it_on_the_same_k_points": {"sizes_of_spin_moments_μB": {"Os": 1.15}}, "list_of_orders": [{"order": "the ground state's order (spins opposed in all of the Os–Os pairs at 5.98 Å)", "energy_meV_per_magnetic_atom": -17.7}, {"order": "spins opposed in 2/3 of the Os–Os pairs at 5.98 Å", "energy_meV_per_magnetic_atom": -13.5}, {"order": "spins opposed in 1/3 of the Os–Os pairs at 5.98 Å", "energy_meV_per_magnetic_atom": -8.5}, {"order": "parallel spins", "energy_meV_per_magnetic_atom": 0}]}, "structure": {"cell": {"a": 9.27, "c": 7.905}, "sites": [["Sr", "3a", 0, 0, 0], ["Os", "3b", 0, 0, 0.5], ["Cl", "18h", 0.116, 0.884, 0.6753]], "relaxed_in": "r²SCAN+rVV10", "starting_structure": "a calculated one, made by putting other elements into a structure from the Materials Project or the Crystallography Open Database and relaxing it with the learned potential PET-OMat"}, "ground_state": {"method": "r²SCAN+rVV10", "program": "dft", "energy_above_hull_meV_per_atom": 75}, "notes_on_the_results": {"notes": ["By their coarse meshes of k-points, the list's energies can be several meV off.", "The crystal's relaxation moved far from the starting structure.", "The crystal's strongest bonds, judged by their lengths, formed chains before its relaxation, and now form a three-dimensional network.", "Spins are opposed in all of the Os–Os pairs at 5.97 Å and in none at 7.51 Å. The spins form alternating (001) layers, 2.6 Å apart.", "This is the lowest state found from nine collinear starts. The list's distances and energies, per Os, are from rougher runs with fewer k-points, on the structure relaxed from parallel spins. With the two compared states relaxed and with the full k-points, this state lies 18.2 meV per Os below parallel spins. The list leaves out the state without moments, which lies at +532.", "By the formula's charges, its Os has four 5d electrons, and in an octahedron spin–orbit coupling usually leaves such an ion with no moment (J = 0). So the real crystal may well have no moments on Os, and no order of them. In our tests K₂OsBr₆ and Ba₂YIrO₆ kept their moments even with the coupling, though both are really non-magnetic (Warzanowski et al., doi:10.1103/PhysRevB.108.125120, 2023; and Hammerath et al., arXiv:1707.06027, 2017)."]}}